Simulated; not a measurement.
{"series": "Core levels after adsorption of AcOH on hydroxylated SiO₂", "what_changes": "its form and face", "about": "These values are gathered from the members' own records, and the series may have further members that aren't given here. A pair of members is compared in the methods that have both. The methods disagree on it if two put it in opposite orders, each by more than any stated margin, and it's otherwise too close to tell if one is within that margin. Signs are counted likewise. A percentage is null where the mean size is within the margin. Agreement between methods doesn't show that they're right.", "quantities": [{"quantity": "O 1s binding energy from the clean face's vacuum level, in eV", "methods_and_checks": ["Plane-wave PAW DFT in VASP 6.6.1, as the difference of total energies with and without a core hole, corrected on a surface for the hole's periodic images. Each functional takes the same structure, which r²SCAN+rVV10 in our DFT code relaxed, mostly from a learned potential's proposal. Each element's binding energies are tied to one measured line, so the functionals' agreement on their size shows little, and it's their changes between members that test them. The runs have a frozen core, and on our test molecules r²SCAN's 2p shifts of Al, Si, P and S were on average 6 to 7% larger than all-electron PySCF's, by up to 0.6 eV, and some metals' were off by as large a share or more. A small shift whose initial- and final-state parts nearly cancel can be off by a larger one. A member with unlike atoms of an element gives the sort that its note names. Unless the quantity names an element, that atom can be of another element from one member to the next, as the one that binds comes first. Outside metals each face has its own zero, its vacuum level, so a change of binding energy between faces includes that of their potentials, and spectra wouldn't show it as it stands. Members can differ in their site and coverage, and their own records have the known errors."], "members": [{"member": "α-quartz SiO₂(0001) with 9.7 geminal silanols per nm²", "note": "1s of O in AcOH (which has no bond to the surface), bonded to C; its sort is unchecked against measurements", "r²SCAN": 538.61, "HSE06": 538.6, "PBEsol": 538.65}, {"member": "α-cristobalite SiO₂(101) with 4.9 single silanols per nm²", "note": "1s of O in AcOH (which has no bond to the surface), bonded to C; its sort is unchecked against measurements", "r²SCAN": 538.3, "HSE06": 538.28, "PBEsol": 538.35}, {"member": "amorphous SiO₂ with 4.1 OH per nm²", "note": "1s of O in AcOH (which has no bond to the surface), bonded to H and C; its sort is unchecked against measurements", "r²SCAN": 539.69, "HSE06": 539.7, "PBEsol": 539.62}]}, {"quantity": "shift from free AcOH's O bonded to C, in eV", "methods_and_checks": ["Plane-wave PAW DFT in VASP 6.6.1, as the difference of total energies with and without a core hole, corrected on a surface for the hole's periodic images. Each functional takes the same structure, which r²SCAN+rVV10 in our DFT code relaxed, mostly from a learned potential's proposal. Each element's binding energies are tied to one measured line, so the functionals' agreement on their size shows little, and it's their changes between members that test them. The runs have a frozen core, and on our test molecules r²SCAN's 2p shifts of Al, Si, P and S were on average 6 to 7% larger than all-electron PySCF's, by up to 0.6 eV, and some metals' were off by as large a share or more. A small shift whose initial- and final-state parts nearly cancel can be off by a larger one. A member with unlike atoms of an element gives the sort that its note names. Unless the quantity names an element, that atom can be of another element from one member to the next, as the one that binds comes first. Outside metals each face has its own zero, its vacuum level, so a change of binding energy between faces includes that of their potentials, and spectra wouldn't show it as it stands. Members can differ in their site and coverage, and their own records have the known errors."], "members": [{"member": "α-quartz SiO₂(0001) with 9.7 geminal silanols per nm²", "note": "1s of O in AcOH (which has no bond to the surface), bonded to C; counted from free AcOH's O bonded to C; its sort is unchecked against measurements", "r²SCAN": 0.42, "HSE06": 0.4, "PBEsol": 0.39}, {"member": "α-cristobalite SiO₂(101) with 4.9 single silanols per nm²", "note": "1s of O in AcOH (which has no bond to the surface), bonded to C; counted from free AcOH's O bonded to C; its sort is unchecked against measurements", "r²SCAN": 0.11, "HSE06": 0.09, "PBEsol": 0.09}, {"member": "amorphous SiO₂ with 4.1 OH per nm²", "note": "1s of O in AcOH (which has no bond to the surface), bonded to C; counted from free AcOH's O bonded to C; its sort is unchecked against measurements", "r²SCAN": 0.16, "HSE06": 0.14, "PBEsol": 0.12}], "agreement": {"margin": 0.1, "all methods": {"on_each_member's_sign": {"agree": 2, "disagree": 0, "too_close_to_tell": 1}, "on_each_pair's_order": {"agree": 2, "disagree": 0, "too_close_to_tell": 1}}, "HSE06 against r²SCAN": {"on_each_member's_sign": {"agree": 2, "disagree": 0, "too_close_to_tell": 1}, "on_each_pair's_order": {"agree": 2, "disagree": 0, "too_close_to_tell": 1}, "mean_difference": -0.02, "mean_absolute_difference_as_percent_of_the_mean_size": 8.7, "mean_absolute_difference_in_changes_between_members_as_percent_of_their_mean_size": 0.0}, "PBEsol against r²SCAN": {"on_each_member's_sign": {"agree": 2, "disagree": 0, "too_close_to_tell": 1}, "on_each_pair's_order": {"agree": 2, "disagree": 0, "too_close_to_tell": 1}, "mean_difference": -0.03, "mean_absolute_difference_as_percent_of_the_mean_size": 13.0, "mean_absolute_difference_in_changes_between_members_as_percent_of_their_mean_size": 6.5}}}, {"quantity": "C 1s binding energy from the clean face's vacuum level, in eV", "methods_and_checks": ["Plane-wave PAW DFT in VASP 6.6.1, as the difference of total energies with and without a core hole, corrected on a surface for the hole's periodic images. Each functional takes the same structure, which r²SCAN+rVV10 in our DFT code relaxed, mostly from a learned potential's proposal. Each element's binding energies are tied to one measured line, so the functionals' agreement on their size shows little, and it's their changes between members that test them. The runs have a frozen core, and on our test molecules r²SCAN's 2p shifts of Al, Si, P and S were on average 6 to 7% larger than all-electron PySCF's, by up to 0.6 eV, and some metals' were off by as large a share or more. A small shift whose initial- and final-state parts nearly cancel can be off by a larger one. A member with unlike atoms of an element gives the sort that its note names. Unless the quantity names an element, that atom can be of another element from one member to the next, as the one that binds comes first. Outside metals each face has its own zero, its vacuum level, so a change of binding energy between faces includes that of their potentials, and spectra wouldn't show it as it stands. Members can differ in their site and coverage, and their own records have the known errors."], "members": [{"member": "α-quartz SiO₂(0001) with 9.7 geminal silanols per nm²", "note": "1s of C in AcOH (which has no bond to the surface), bonded to 2 O and C; its own record has a doubt; its sort is unchecked against measurements. Its energy was slow to settle, probably as electrons drifted into a level that the hole pulls down, so every functional's value may include some or all of that transfer.", "HSE06": 295.87, "PBEsol": 295.44}, {"member": "α-cristobalite SiO₂(101) with 4.9 single silanols per nm²", "note": "1s of C in AcOH (which has no bond to the surface), bonded to 2 O and C; its own record has a doubt; its sort is unchecked against measurements. Its energy was slow to settle, probably as electrons drifted into a level that the hole pulls down, so every functional's value may include some or all of that transfer.", "HSE06": 295.58, "PBEsol": 295.18}, {"member": "amorphous SiO₂ with 4.1 OH per nm²", "note": "1s of C in AcOH (which has no bond to the surface), bonded to 2 O and C; its sort is unchecked against measurements", "r²SCAN": 295.32, "HSE06": 295.57, "PBEsol": 295.16}]}, {"quantity": "shift from free AcOH's C bonded to 2 O and C, in eV", "methods_and_checks": ["Plane-wave PAW DFT in VASP 6.6.1, as the difference of total energies with and without a core hole, corrected on a surface for the hole's periodic images. Each functional takes the same structure, which r²SCAN+rVV10 in our DFT code relaxed, mostly from a learned potential's proposal. Each element's binding energies are tied to one measured line, so the functionals' agreement on their size shows little, and it's their changes between members that test them. The runs have a frozen core, and on our test molecules r²SCAN's 2p shifts of Al, Si, P and S were on average 6 to 7% larger than all-electron PySCF's, by up to 0.6 eV, and some metals' were off by as large a share or more. A small shift whose initial- and final-state parts nearly cancel can be off by a larger one. A member with unlike atoms of an element gives the sort that its note names. Unless the quantity names an element, that atom can be of another element from one member to the next, as the one that binds comes first. Outside metals each face has its own zero, its vacuum level, so a change of binding energy between faces includes that of their potentials, and spectra wouldn't show it as it stands. Members can differ in their site and coverage, and their own records have the known errors."], "members": [{"member": "α-quartz SiO₂(0001) with 9.7 geminal silanols per nm²", "note": "1s of C in AcOH (which has no bond to the surface), bonded to 2 O and C; counted from free AcOH's C bonded to 2 O and C; its own record has a doubt; its sort is unchecked against measurements. Its energy was slow to settle, probably as electrons drifted into a level that the hole pulls down, so every functional's value may include some or all of that transfer.", "HSE06": 0.39, "PBEsol": 0.27}, {"member": "α-cristobalite SiO₂(101) with 4.9 single silanols per nm²", "note": "1s of C in AcOH (which has no bond to the surface), bonded to 2 O and C; counted from free AcOH's C bonded to 2 O and C; its own record has a doubt; its sort is unchecked against measurements. Its energy was slow to settle, probably as electrons drifted into a level that the hole pulls down, so every functional's value may include some or all of that transfer.", "HSE06": 0.11, "PBEsol": 0.01}, {"member": "amorphous SiO₂ with 4.1 OH per nm²", "note": "1s of C in AcOH (which has no bond to the surface), bonded to 2 O and C; counted from free AcOH's C bonded to 2 O and C; its sort is unchecked against measurements", "HSE06": 0.09, "PBEsol": -0.01}]}, {"quantity": "shift from free AcOH's O bonded to H and C, in eV", "methods_and_checks": ["Plane-wave PAW DFT in VASP 6.6.1, as the difference of total energies with and without a core hole, corrected on a surface for the hole's periodic images. Each functional takes the same structure, which r²SCAN+rVV10 in our DFT code relaxed, mostly from a learned potential's proposal. Each element's binding energies are tied to one measured line, so the functionals' agreement on their size shows little, and it's their changes between members that test them. The runs have a frozen core, and on our test molecules r²SCAN's 2p shifts of Al, Si, P and S were on average 6 to 7% larger than all-electron PySCF's, by up to 0.6 eV, and some metals' were off by as large a share or more. A small shift whose initial- and final-state parts nearly cancel can be off by a larger one. A member with unlike atoms of an element gives the sort that its note names. Unless the quantity names an element, that atom can be of another element from one member to the next, as the one that binds comes first. Outside metals each face has its own zero, its vacuum level, so a change of binding energy between faces includes that of their potentials, and spectra wouldn't show it as it stands. Members can differ in their site and coverage, and their own records have the known errors."], "members": [{"member": "α-quartz SiO₂(0001) with 9.7 geminal silanols per nm²", "note": "1s of O in AcOH (which has no bond to the surface), bonded to H and C; counted from free AcOH's O bonded to H and C; its sort is unchecked against measurements", "r²SCAN": -0.27, "HSE06": -0.27, "PBEsol": -0.33}, {"member": "α-cristobalite SiO₂(101) with 4.9 single silanols per nm²", "note": "1s of O in AcOH (which has no bond to the surface), bonded to H and C; counted from free AcOH's O bonded to H and C; its sort is unchecked against measurements", "r²SCAN": -0.46, "HSE06": -0.45, "PBEsol": -0.5}, {"member": "amorphous SiO₂ with 4.1 OH per nm²", "note": "1s of O in AcOH (which has no bond to the surface), bonded to H and C; counted from free AcOH's O bonded to H and C; its sort is unchecked against measurements", "r²SCAN": -0.45, "HSE06": -0.44, "PBEsol": -0.52}], "agreement": {"margin": 0.1, "all methods": {"on_each_member's_sign": {"agree": 3, "disagree": 0}, "on_each_pair's_order": {"agree": 2, "disagree": 0, "too_close_to_tell": 1}}, "HSE06 against r²SCAN": {"on_each_member's_sign": {"agree": 3, "disagree": 0}, "on_each_pair's_order": {"agree": 2, "disagree": 0, "too_close_to_tell": 1}, "mean_difference": 0.00667, "mean_absolute_difference_as_percent_of_the_mean_size": 1.7, "mean_absolute_difference_in_changes_between_members_as_percent_of_their_mean_size": 5.3}, "PBEsol against r²SCAN": {"on_each_member's_sign": {"agree": 3, "disagree": 0}, "on_each_pair's_order": {"agree": 2, "disagree": 0, "too_close_to_tell": 1}, "mean_difference": -0.0567, "mean_absolute_difference_as_percent_of_the_mean_size": 14.4, "mean_absolute_difference_in_changes_between_members_as_percent_of_their_mean_size": 15.8}}}, {"quantity": "shift from free AcOH's C bonded to 3 H and C, in eV", "methods_and_checks": ["Plane-wave PAW DFT in VASP 6.6.1, as the difference of total energies with and without a core hole, corrected on a surface for the hole's periodic images. Each functional takes the same structure, which r²SCAN+rVV10 in our DFT code relaxed, mostly from a learned potential's proposal. Each element's binding energies are tied to one measured line, so the functionals' agreement on their size shows little, and it's their changes between members that test them. The runs have a frozen core, and on our test molecules r²SCAN's 2p shifts of Al, Si, P and S were on average 6 to 7% larger than all-electron PySCF's, by up to 0.6 eV, and some metals' were off by as large a share or more. A small shift whose initial- and final-state parts nearly cancel can be off by a larger one. A member with unlike atoms of an element gives the sort that its note names. Unless the quantity names an element, that atom can be of another element from one member to the next, as the one that binds comes first. Outside metals each face has its own zero, its vacuum level, so a change of binding energy between faces includes that of their potentials, and spectra wouldn't show it as it stands. Members can differ in their site and coverage, and their own records have the known errors."], "members": [{"member": "α-quartz SiO₂(0001) with 9.7 geminal silanols per nm²", "note": "1s of C in AcOH (which has no bond to the surface), bonded to 3 H and C; counted from free AcOH's C bonded to 3 H and C; its sort is unchecked against measurements", "r²SCAN": 0.11, "HSE06": 0.12, "PBEsol": 0.05}, {"member": "α-cristobalite SiO₂(101) with 4.9 single silanols per nm²", "note": "1s of C in AcOH (which has no bond to the surface), bonded to 3 H and C; counted from free AcOH's C bonded to 3 H and C; its sort is unchecked against measurements", "r²SCAN": -0.12, "HSE06": -0.11, "PBEsol": -0.16}, {"member": "amorphous SiO₂ with 4.1 OH per nm²", "note": "1s of C in AcOH (which has no bond to the surface), bonded to 3 H and C; counted from free AcOH's C bonded to 3 H and C; its sort is unchecked against measurements", "r²SCAN": -0.42, "HSE06": -0.42, "PBEsol": -0.48}], "agreement": {"margin": 0.1, "all methods": {"on_each_member's_sign": {"agree": 2, "disagree": 0, "too_close_to_tell": 1}, "on_each_pair's_order": {"agree": 3, "disagree": 0}}, "HSE06 against r²SCAN": {"on_each_member's_sign": {"agree": 3, "disagree": 0}, "on_each_pair's_order": {"agree": 3, "disagree": 0}, "mean_difference": 0.00667, "mean_absolute_difference_as_percent_of_the_mean_size": 3.1, "mean_absolute_difference_in_changes_between_members_as_percent_of_their_mean_size": 1.9}, "PBEsol against r²SCAN": {"on_each_member's_sign": {"agree": 2, "disagree": 0, "too_close_to_tell": 1}, "on_each_pair's_order": {"agree": 3, "disagree": 0}, "mean_difference": -0.0533, "mean_absolute_difference_as_percent_of_the_mean_size": 24.6, "mean_absolute_difference_in_changes_between_members_as_percent_of_their_mean_size": 3.8}}}]}